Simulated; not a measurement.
{"formula": "Rb5OBr", "space_group": "C2/c", "property": "orbital make-up of the electronic states", "method": {"name": "r²SCAN+rVV10, with Löwdin's projections of the states", "program": "our DFT code", "known_error": "In our tests on 61 crystals, our DFT code and VASP agreed within 0.05 eV on a centre and 1 point on a share nine times in ten, but another choice of orbitals often changes a share by 10 to 60% of itself, and typically moves a centre by 0.1 eV, or by 0.3 for an early metal's d and 0.7 for a metal's p."}, "notes": ["Our DFT code projects the states on free atoms' orbitals, made orthogonal by Löwdin's method, and our own script averages over energy, so counts and shares are approximate.", "A shell's centre is the mean energy of the middle 80% of its filled states, over all its element's atoms, and its marks are the means around their 10% and 90% points. Its count includes its share of the bonds, so a formally empty shell has one too.", "What a shell has below the lowest energy that is counted, as in the 2s bands of N, O and F, is left out, so its count can be short.", "Energies are from the Fermi level, and states are counted down to −12 eV, or −17 for Rb 4p. A shell may have gaps between its marks, so its centre is a mean and needn't be a level. Weight in a distant band can pull a mark far out, and the centre too.", "Densities of states are of both spins, and are converged to about 5%, except beside narrow peaks and in dips. Those at the Fermi level are averaged over about 0.1 eV, so beside a steep edge they take in its tail.", "The empty d shell of Rb isn't projected on, though those of Ca, Sr and Ba are. So the other atoms' figures take in part of that weight, and can read up to about a fifth higher than they would beside one of those three.", "These states are calculated without spin–orbit coupling, which would split Br 4p and Rb 4p."], "caution": "Some of these results are doubtful; see the notes after them.", "values": {"filled_shells": {"Rb 4p": {"electrons_per_atom": 6.0, "centre_eV": -13.1, "lower_mark_eV": -13.4, "upper_mark_eV": -12.8}, "O 2p": {"electrons_per_atom": 5.4, "centre_eV": -1.89, "lower_mark_eV": -2.1, "upper_mark_eV": -1.7}, "Br 4p": {"electrons_per_atom": 5.7, "centre_eV": -4.75, "lower_mark_eV": -4.8, "upper_mark_eV": -4.6}}, "states_at_the_fermi_level_per_eV_per_atom": 0.34, "mean_states_per_eV_per_atom_in_ranges_from_the_fermi_level": {"−1.5 to 0 eV": 0.19, "−0.3 to 0 eV": 0.26, "0 to 0.3 eV": 0.45, "0 to 1.5 eV": 0.5}, "shares_at_the_fermi_level_percent": {"O 2p": 3, "Br 4p": 2, "the rest": 96}, "states_at_the_fermi_level_per_eV_per_atom_of_its_element": {"O 2p": 0.066, "Br 4p": 0.036}}, "structure": {"cell": {"a": 11.553, "b": 13.053, "c": 10.564, "beta": 116.12}, "sites": [["Rb", "4e", 0, 0.7293, 0.25], ["Rb", "8f", 0.128, 0.2598, 0.1644], ["Rb", "8f", 0.2227, 0.0406, 0.9794], ["O", "4c", 0.25, 0.25, 0], ["Br", "4e", 0, 0.4699, 0.25]], "relaxed_in": "r²SCAN+rVV10", "starting_structure": "a calculated one from the Alexandria database"}, "ground_state": {"method": "r²SCAN+rVV10", "program": "our DFT code", "energy_above_hull_meV_per_atom": 78, "magnetic_order": "none"}, "notes_on_the_results": {"notes": ["Within 1.5 eV of the Fermi level the density of states, per eV and atom and averaged over about 0.1 eV, is highest (0.64) at +1.25 eV. Within 1.5 eV of the Fermi level it is lowest (0.020) at −1.45 eV.", "The rest of the states lies in shells that aren't named, such as most elements' outer s, or in no orbital, as between the atoms. At the Fermi level it is so large that the named shells are a poor description. Most metals' empty p shells aren't projected on, so their neighbours' counts and shares take in part of that weight."]}, "run_times": {"this_property": ["Our DFT code, r²SCAN+rVV10 single point with density of states (14 atoms, 100 k-points, 448-point k-mesh for the density of states): 43 s on 16 vCPUs (AMD EPYC)."]}}